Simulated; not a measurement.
{"material": "amorphous Zn₇₉Mg₂₁ oxide", "family": "amorphous oxide semiconductors", "design": {"base": "Zn", "second": "Mg", "second_percent": 21, "third": null, "third_percent": 0, "fourth": null, "fourth_percent": 0}, "nominal_atomic_percent": {"Mg": 10.5, "O": 50.0, "Zn": 39.5}, "method": "One cell of this glass, which learned potentials quenched from the melt and DFT then relaxed. One cell's values scatter about the glass's. Springs kept the hot anions from pairing. So fast a quench leaves more disorder than a real glass has, and the composition may really crystallise or unmix. VASP then calculated the cells in r²SCAN+rVV10 at one k-point, without spin. A cell counts as relaxed if no force is over 0.15 eV/Å. A learned potential proposes how the ions follow a strain or a field, and directions in which it slides are pinned. That can leave one cell's modulus a fifth too high. The moduli are Voigt's averages, an upper bound. Neighbours are counted within 1.32 times the cation's usual distance to its three nearest anions, and their means are over the cations. The mean bond length averages each kind of bond's median. The formation energy is from the elements' crystals and molecules, whose runs had their own cutoff and k-meshes, with no correction. The electrons' responses are plain r²SCAN's. The spectrum is of independent electrons on a finer mesh, with the empty bands raised by HSE06's shift. Tauc's line is fitted where α is 30,000 to 200,000 per cm, and no gap is given where it ends well below the cells' lowest transitions. The index is at 633 nm, from ε∞ in a finite field, with that spectrum's dispersion.", "check_against_measurements": {"summary": "Against measurements on dense films and bulk glasses of oxides and oxynitrides, this method's mean error, and its root-mean-square error in a change, were: density 1% low and 5% (45 cases); Young's modulus 18% low and 21% (29 cases); index 1% high and 3% (34 cases); dielectric constant κ 3% low and 37% (76 cases); Tauc gap 13% low and 23% (31 cases, and 1 with no value). Over amorphous materials of all sorts, they were 1% high and 2% for 50 bond lengths, and 1% high and 13% for 53 coordination numbers. No formation energy or thermal conductivity was compared.", "properties": {"density": {"bar": "met", "least_change_taken_as_resolved": "12%"}, "Young's modulus": {"bar": "missed, with an error in a change of 21% (23% among films), against a bar of 11% and 64% for predicting no change", "least_change_taken_as_resolved": "26%"}, "refractive index": {"bar": "missed, with an error in a change of 4.1% among films, against a bar of 3.5% and 19% for predicting no change", "least_change_taken_as_resolved": "7%"}, "dielectric constant κ": {"bar": "missed, with an error in a change of 37% (45% among films), against a bar of 15% and 90% for predicting no change", "least_change_taken_as_resolved": "57%"}, "mean bond length": {"bar": "missed, with an error in a change of 2.7% among films, against a bar of 2% and 22% for predicting no change", "least_change_taken_as_resolved": "4%"}, "mean coordination number": {"bar": "missed, with an error in a change of 13% (15% among films), against a bar of 10% and 69% for predicting no change", "least_change_taken_as_resolved": "17%"}}}, "atoms_in_the_cell": {"Mg": 10, "O": 49, "Zn": 39}, "density_g_per_cm3": 4.884, "youngs_modulus_gpa": 81.896, "mean_coordination": 3.959, "mean_bond_length_angstrom": 1.978, "formation_energy_ev_per_atom": -1.758, "bulk_modulus_gpa": 91.348, "shear_modulus_gpa": 30.319, "failures": [], "structure_from_the_learned_potential": {"cubic_cell_side_angstrom": 10.708, "positions_angstrom": {"Mg": [[1.575, 3.017, 5.4], [2.682, 9.902, 0.883], [4.266, 3.182, 4.551], [2.961, 6.547, 0.632], [7.367, 4.327, 3.239], [1.555, 7.772, 2.96], [9.724, 2.704, 3.844], [7.736, 8.511, 5.307], [7.254, 3.433, 8.886], [6.777, 5.878, 7.51]], "O": [[4.174, 7.488, 9.699], [1.57, 9.209, 4.339], [0.986, 10.438, 7.19], [1.811, 5.923, 2.079], [2.845, 4.546, 5.258], [0.034, 2.854, 6.488], [6.221, 1.743, 8.663], [3.243, 8.229, 1.849], [9.621, 10.61, 0.351], [6.785, 3.988, 1.353], [3.827, 4.375, 8.136], [3.428, 1.704, 9.068], [4.487, 10.466, 0.51], [5.201, 2.096, 5.957], [0.502, 6.614, 4.314], [1.79, 0.563, 2.0], [7.657, 6.675, 5.992], [2.065, 7.362, 7.043], [6.039, 7.848, 3.968], [8.109, 6.1, 2.368], [1.831, 9.603, 9.846], [6.872, 10.267, 5.816], [1.369, 6.698, 10.089], [9.721, 8.576, 5.887], [9.926, 0.77, 4.549], [4.494, 10.438, 3.676], [0.108, 8.262, 1.707], [8.387, 9.406, 3.381], [6.748, 5.412, 9.43], [2.794, 1.718, 4.762], [5.042, 6.666, 6.897], [5.785, 4.497, 4.384], [3.858, 9.898, 6.971], [0.899, 3.354, 9.708], [7.609, 2.309, 3.945], [0.901, 3.334, 3.559], [9.032, 4.482, 4.346], [7.469, 4.053, 7.078], [9.609, 5.469, 0.035], [6.824, 0.806, 1.282], [6.36, 9.288, 8.744], [7.076, 8.464, 0.699], [3.812, 4.774, 0.183], [4.199, 2.568, 2.529], [10.309, 5.591, 7.411], [8.66, 2.769, 9.992], [9.668, 8.251, 9.173], [8.987, 0.33, 7.834], [9.685, 2.515, 1.815]], "Zn": [[5.154, 0.833, 2.209], [9.626, 6.095, 3.49], [3.287, 5.727, 6.724], [9.17, 1.026, 9.56], [10.062, 9.36, 7.611], [7.012, 0.196, 7.648], [4.935, 0.183, 5.574], [1.69, 5.097, 3.765], [2.322, 7.898, 8.92], [7.895, 0.486, 4.389], [4.91, 3.88, 1.392], [5.308, 8.815, 10.583], [4.914, 8.433, 7.666], [6.847, 3.073, 5.56], [2.367, 0.231, 8.456], [5.894, 6.258, 5.053], [0.098, 9.027, 10.661], [7.363, 7.817, 2.547], [8.901, 5.065, 6.136], [4.792, 5.615, 9.373], [10.34, 1.007, 6.451], [5.121, 0.919, 9.925], [2.289, 2.343, 2.75], [8.087, 10.101, 1.517], [2.191, 9.183, 6.195], [10.302, 9.565, 4.256], [0.228, 6.41, 1.067], [4.542, 2.577, 7.657], [4.579, 8.602, 3.1], [0.211, 3.816, 8.049], [2.776, 3.555, 9.67], [0.27, 7.033, 6.18], [2.517, 0.078, 3.905], [0.003, 0.93, 1.601], [10.389, 6.374, 9.154], [7.706, 5.509, 0.462], [7.877, 8.519, 9.627], [7.843, 2.369, 1.156], [10.206, 3.61, 0.267]]}}, "structure_relaxed_by_dft": {"cubic_cell_side_angstrom": 10.674, "positions_angstrom": {"Mg": [[1.565, 3.009, 5.398], [2.659, 9.876, 0.884], [4.252, 3.165, 4.545], [2.951, 6.522, 0.621], [7.343, 4.292, 3.211], [1.561, 7.742, 2.955], [9.693, 2.681, 3.83], [7.705, 8.485, 5.293], [7.244, 3.451, 8.872], [6.774, 5.88, 7.479]], "O": [[4.149, 7.467, 9.668], [1.582, 9.165, 4.323], [0.978, 10.405, 7.173], [1.796, 5.907, 2.066], [2.843, 4.531, 5.246], [10.674, 2.836, 6.458], [6.216, 1.771, 8.654], [3.223, 8.197, 1.83], [9.575, 10.577, 0.344], [6.779, 3.969, 1.323], [3.813, 4.369, 8.108], [3.428, 1.704, 9.041], [4.456, 10.436, 0.522], [5.203, 2.09, 5.941], [0.504, 6.597, 4.306], [1.781, 0.567, 1.998], [7.655, 6.645, 5.951], [2.058, 7.341, 7.024], [6.003, 7.826, 3.975], [8.069, 6.07, 2.368], [1.813, 9.584, 9.817], [6.847, 10.23, 5.801], [1.361, 6.676, 10.062], [9.686, 8.551, 5.861], [9.911, 0.749, 4.479], [4.483, 10.406, 3.668], [0.113, 8.283, 1.732], [8.345, 9.371, 3.363], [6.742, 5.432, 9.392], [2.79, 1.707, 4.784], [5.039, 6.654, 6.875], [5.761, 4.471, 4.348], [3.838, 9.88, 6.97], [0.906, 3.303, 9.704], [7.58, 2.286, 3.911], [0.895, 3.322, 3.556], [9.0, 4.447, 4.323], [7.437, 4.048, 7.058], [9.582, 5.462, 0.044], [6.786, 0.803, 1.228], [6.331, 9.28, 8.726], [7.038, 8.405, 0.696], [3.812, 4.767, 0.19], [4.186, 2.562, 2.533], [10.297, 5.542, 7.385], [8.677, 2.79, 9.932], [9.623, 8.205, 9.142], [8.958, 0.331, 7.797], [9.65, 2.504, 1.819]], "Zn": [[5.14, 0.832, 2.206], [9.594, 6.066, 3.488], [3.277, 5.721, 6.706], [9.168, 1.039, 9.516], [10.025, 9.324, 7.592], [6.983, 0.229, 7.621], [4.912, 0.186, 5.559], [1.703, 5.084, 3.754], [2.302, 7.89, 8.894], [7.865, 0.464, 4.354], [4.908, 3.874, 1.403], [5.272, 8.793, 10.558], [4.901, 8.414, 7.651], [6.843, 3.055, 5.539], [2.369, 0.242, 8.423], [5.871, 6.222, 5.03], [0.085, 9.003, 10.621], [7.327, 7.784, 2.557], [8.897, 5.017, 6.118], [4.781, 5.604, 9.335], [10.302, 0.974, 6.391], [5.119, 0.926, 9.914], [2.276, 2.354, 2.722], [8.035, 10.054, 1.488], [2.184, 9.159, 6.173], [10.275, 9.495, 4.2], [0.208, 6.427, 1.071], [4.544, 2.579, 7.639], [4.555, 8.576, 3.084], [0.179, 3.746, 8.055], [2.777, 3.546, 9.651], [0.262, 7.009, 6.172], [2.504, 0.086, 3.896], [10.65, 0.893, 1.643], [10.358, 6.333, 9.115], [7.68, 5.529, 0.463], [7.833, 8.477, 9.587], [7.829, 2.351, 1.106], [10.198, 3.614, 0.307]]}}, "run_times": ["melt and quench on the learned potential PET-MAD-S 1.6 (with VASP's single points, to correct its pressure), 6 runs (98 to 102 atoms): 1,659 to 4,938 s each on 16 vCPUs (AMD EPYC, Intel Xeon).", "r²SCAN+rVV10 relaxation in VASP, 6 runs (98 to 102 atoms): 984 to 2,724 s each on 16 vCPUs (AMD EPYC).", "r²SCAN response to a field in VASP, 4 runs (98 to 102 atoms): 1,941 to 7,131 s each on 16 vCPUs (AMD EPYC).", "r²SCAN+rVV10 force constants in VASP, 4 runs (98 to 102 atoms): 1,376 to 1,766 s each on 16 vCPUs (AMD EPYC, Intel Xeon).", "r²SCAN+rVV10 elastic constants in VASP, 6 runs (98 to 102 atoms): 1,833 to 5,162 s each on 16 vCPUs (AMD EPYC, Intel Xeon).", "HSE06 levels in VASP, 4 runs (98 to 102 atoms): 310 to 910 s each on 16 vCPUs (AMD EPYC).", "r²SCAN optical spectrum in VASP, 4 runs (98 to 102 atoms): 2,178 to 4,425 s each on 16 vCPUs (AMD EPYC)."]}